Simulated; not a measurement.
{"material": "ZrO2 with Ba on 3.12% of the cation sites and compensating vacancies on 1.56% of the O sites, as a (001) film at -3% biaxial strain", "wanted": "its permittivity, stiffness and piezoelectric constants", "series": ["Fluorite oxides with 1 Ba on cation sites and 1 anion vacancy, in a cell of 32 formula units, as a (001) film at -3% strain: the host changes", "ZrO2 with 1 X on cation sites and 1 anion vacancy, in a cell of 32 formula units, as a (001) film at -3% strain: the element X changes", "ZrO2 with 1 Ba on cation sites and 1 anion vacancy, in a cell of 32 formula units, as a (001) film: the strain changes"], "method": "Plane-wave PAW DFT in our DFT code, at 0 K, in a neutral periodic cell of 32 formula units, Zr31BaO63, with a smooth cutoff centred at 570 eV (510 in HSE06). Structures were searched with the learned potential PET-MAD, and relaxed on the forces of r²SCAN+rVV10. The cations are in one fixed quasi-random arrangement. Vacancies and guest anions are on the lowest sites that a search of each stress-free phase found. The search for the tetragonal phase leans against forms in which Hf and Zr lose their eighth bond, so such a form can lie lower. The film is a bulk cell with no surfaces, whose plane is held at this strain from the same composition's stress-free polar phase (positive is tensile). It can stretch and shear out of that plane. The other phases are clamped to that plane, each in the lowest of the orientations that fit it best. One that wasn't found may last in an orientation that fits less well. Values in r²SCAN, PBEsol and LDA are each relaxed again in that functional, on its own lattice. Gaps are between the last filled and the first empty level on four k-points that include Γ, after a search for lower electronic states, and HSE06's are on the r²SCAN+rVV10 structures. Optical permittivities and Born charges are by perturbation theory, on k-points that our DFT code refines. The ions' harmonic response, the stiffness and the Berry phases are by finite differences on the k-point (¼, ¼, ¼).", "definitions": "Permittivities are relative and at fixed strain, stiffnesses are at fixed field, and piezoelectric constants are the proper ones. All are those of one domain, with no part from moving walls, hopping defects or a change of phase. Axes 1, 2 and 3 are x, y and z, which lie along or near each cell's a, b and c. In the polar phase a is the long axis, and c points along the polarisation as counted from the fluorite structure. The tetragonal phase has a cell like the fluorite's, and its fourfold axis is that of its largest shift, which is usually a. d33f is along the normal of the film, with the plane across it clamped. A mean is a third of the trace. Stiffnesses are the slopes of the stress in the strained state, and C13 is that of σ3. The effective polar frequency is that at which one vibration with all the Born charges' strength would give the ions' part of the permittivity. The shifts are means along axis 3, for a field or a strain along it, and linearity is tested only there. Coordinations are Hoppe's effective ones.", "known_errors": ["Mean errors of r²SCAN+rVV10 against measurements at room temperature, with marks that were set beforehand: monoclinic and polar fluorites' static permittivity, 17% on 4 values (mark 25%); bulk yttria-stabilised zirconia's static permittivity, 21% on 4 values (mark 20%) and 44% on 1 change with doping, which misses; doped tetragonal and cubic films' static permittivity, 41% on 6 values (mark 25%), which misses; yttria-stabilised zirconia's optical permittivity, 9% on 1 value (mark 10%).", "For HfO2 and its alloys alone, the sizes were off by these amounts: static permittivity −31 to +145% (8 values).", "For ZrO2 and its alloys alone, the sizes were off by these amounts: static permittivity −11 to +27% (6 values); optical permittivity +9% (1 value).", "Laboratories differ by up to about half on these permittivities. Stiffnesses, piezoelectric constants, strained films and uncompensated vacancies weren't checked against measurements.", "Against denser k-meshes, in one or two doped cells, the semilocal permittivities, stiffnesses and e33 moved by 0.2% at most, and the shears' e by under 2%, but the one k-point splits tetragonal HfO2's two equal principal values by up to 6%.", "In 16 polar cells VASP, along our DFT code's patterns of shifts, differed on average by 2.9% in the ions' part of ε33, 3.7% in e33 and 0.6% in C33.", "In 3 doped hafnias, the standard deviation between two or three quasi-random arrangements was 0 to 2% in the monoclinic phase's mean static permittivity, 1 to 5% in the polar one's, 18 to 39% in the tetragonal one's and 7 to 43% in e33.", "In 5 doped zirconias, the standard deviation between two or three quasi-random arrangements was 0 to 1% in the monoclinic phase's mean static permittivity, 1 to 10% in the polar one's, 2 to 7% in the tetragonal one's and 3 to 32% in e33."], "doubts": ["Some of these results are doubtful; see the notes after them."], "phases": {"polar orthorhombic (Pca2₁)": {"mean_static_permittivity": {"r²SCAN+rVV10": 23.3, "r²SCAN": 23.7, "PBEsol": 24.5, "LDA": 23.4}, "static_permittivity_normal_to_the_film": {"r²SCAN+rVV10": 27.3, "r²SCAN": 27.6, "PBEsol": 28.1, "LDA": 27.3}, "static_permittivity_11_22_33": {"r²SCAN+rVV10": [19.8, 22.8, 27.3], "r²SCAN": [20.3, 23.4, 27.6], "PBEsol": [20.8, 24.5, 28.1], "LDA": [19.7, 23.3, 27.3]}, "mean_optical_permittivity": {"r²SCAN+rVV10": 5.06, "r²SCAN": 5.03, "PBEsol": 5.52, "LDA": 5.5}, "e33_C_per_m2": {"r²SCAN+rVV10": -0.7, "r²SCAN": -0.43, "PBEsol": -0.66, "LDA": -1.08}, "e31_C_per_m2": {"r²SCAN+rVV10": -0.66, "r²SCAN": -0.7, "PBEsol": -0.56, "LDA": -0.4}, "e32_C_per_m2": {"r²SCAN+rVV10": -2.3, "r²SCAN": -2.2, "PBEsol": -2.2, "LDA": -2.27}, "e15_C_per_m2": {"r²SCAN+rVV10": -0.02, "r²SCAN": -0.03, "PBEsol": 0.0, "LDA": 0.05}, "e24_C_per_m2": {"r²SCAN+rVV10": 0.79, "r²SCAN": 0.8, "PBEsol": 0.85, "LDA": 0.87}, "d33f_pm_per_V": {"r²SCAN+rVV10": -1.84, "r²SCAN": -1.12, "PBEsol": -1.78, "LDA": -2.8}, "C11_C22_C33_GPa": {"r²SCAN+rVV10": [440, 345, 384], "r²SCAN": [433, 349, 387], "PBEsol": [425, 335, 374], "LDA": [446, 348, 389]}, "C23_C13_C12_GPa": {"r²SCAN+rVV10": [144, 137, 200], "r²SCAN": [144, 133, 194], "PBEsol": [140, 136, 196], "LDA": [145, 149, 213]}, "C44_C55_C66_GPa": {"r²SCAN+rVV10": [90, 98, 139], "r²SCAN": [88, 94, 135], "PBEsol": [83, 91, 131], "LDA": [87, 97, 138]}, "gap_eV": {"r²SCAN+rVV10": 4.2, "r²SCAN": 4.22, "PBEsol": 3.67, "LDA": 3.67, "HSE06": 5.3}, "lattice_constants_A": {"r²SCAN+rVV10": [5.133, 4.91, 5.216], "r²SCAN": [5.149, 4.922, 5.229], "PBEsol": [5.118, 4.901, 5.207], "LDA": [5.075, 4.867, 5.169]}, "what_explains_them_in_r²SCAN+rVV10": {"angles_deg": [90.1, 90.2, 90.0], "volume_per_cation_site_A3": 32.87, "density_g_per_cm3": 6.273, "by_element": {"Ba": {"coordination": 6.9, "bond_A": 2.581, "bader_charge_e": 1.52, "mean_born_charge_e": 2.9, "shift_against_O_pm_per_MV_per_cm": 0.8, "shift_against_O_pm_per_percent_of_strain": -1.35}, "Zr": {"coordination": 6.6, "bond_A": 2.121, "bader_charge_e": 2.68, "mean_born_charge_e": 5.36, "shift_against_O_pm_per_MV_per_cm": 0.92, "shift_against_O_pm_per_percent_of_strain": -0.73}, "O": {"coordination": 3.3, "bond_A": 2.119, "bader_charge_e": -1.34, "mean_born_charge_e": -2.68}}, "mean_stress_in_the_plane_GPa": -13.9, "anions'_mean_polar_shift_A": 0.321, "vacancies'_and_guest_anions'_sites": [{"what": "anion vacancy", "bonded_sites": ["Ba", "Zr", "Zr"], "nearest_dopant_A": 2.0}], "effective_polar_frequency_per_cm": 323, "ions'_part_of_the_permittivity_33": {"linear": 22.3, "between fields of ±1 MV/cm": 22.3}, "with_the_ions_clamped": {"e33_C_per_m2": 0.65, "C33_GPa": 424}, "ions'_part_of_e33_C_per_m2": {"linear": -1.34, "between strains of ±0.5%": -1.34}}}, "tetragonal (P4₂/nmc)": {"orientation": "It has its fourfold axis along the film's normal.", "mean_static_permittivity": {"r²SCAN+rVV10": 46.7, "r²SCAN": 69.9, "PBEsol": 50.2, "LDA": 37.5}, "static_permittivity_normal_to_the_film": {"r²SCAN+rVV10": 20.3, "r²SCAN": 20.6, "PBEsol": 22.2, "LDA": 22.2}, "static_permittivity's_principal_values": {"r²SCAN+rVV10": [20.2, 54.6, 65.4], "r²SCAN": [20.4, 68.0, 121.3], "PBEsol": [22.1, 59.1, 69.2], "LDA": [22.2, 41.8, 48.6]}, "mean_optical_permittivity": {"r²SCAN+rVV10": 5.05, "r²SCAN": 5.02, "PBEsol": 5.53, "LDA": 5.54}, "gap_eV": {"r²SCAN+rVV10": 4.43, "r²SCAN": 4.46, "PBEsol": 3.88, "LDA": 3.82, "HSE06": 5.55}, "lattice_constants_A": {"r²SCAN+rVV10": [5.133, 4.91, 5.276], "r²SCAN": [5.149, 4.922, 5.302], "PBEsol": [5.118, 4.901, 5.252], "LDA": [5.075, 4.867, 5.184]}, "share_of_Hf_and_Zr_with_eight_bonds_of_those_that_vacancies_allow": {"r²SCAN+rVV10": 0.92, "r²SCAN": 0.92, "PBEsol": 0.92, "LDA": 0.96}, "what_explains_them_in_r²SCAN+rVV10": {"angles_deg": [90.3, 89.6, 90.0], "volume_per_cation_site_A3": 33.24, "density_g_per_cm3": 6.203, "by_element": {"Ba": {"coordination": 7.3, "bond_A": 2.56, "bader_charge_e": 1.52, "mean_born_charge_e": 2.86, "shift_against_O_pm_per_MV_per_cm": 0.49}, "Zr": {"coordination": 6.4, "bond_A": 2.13, "bader_charge_e": 2.69, "mean_born_charge_e": 5.43, "shift_against_O_pm_per_MV_per_cm": 0.58}, "O": {"coordination": 3.2, "bond_A": 2.132, "bader_charge_e": -1.35, "mean_born_charge_e": -2.72}}, "mean_stress_in_the_plane_GPa": -9.3, "anions'_mean_tetragonal_shift_along_a_b_c_A": [0.01, 0.01, 0.27], "vacancies'_and_guest_anions'_sites": [{"what": "anion vacancy", "bonded_sites": ["Ba", "Zr", "Zr", "Zr"], "nearest_dopant_A": 2.1}], "effective_polar_frequency_per_cm": 213, "ions'_part_of_the_permittivity_33": {"linear": 15.5, "between fields of ±1 MV/cm": 15.5}}}, "monoclinic (P2₁/c)": {"orientation": "It has its long axis (when stress-free) along the film's normal and its twofold axis in the film's plane.", "mean_static_permittivity": {"r²SCAN+rVV10": 18.9, "r²SCAN": 19.2, "PBEsol": 19.7, "LDA": 18.7}, "static_permittivity_normal_to_the_film": {"r²SCAN+rVV10": 16.8, "r²SCAN": 16.9, "PBEsol": 17.2, "LDA": 16.4}, "static_permittivity's_principal_values": {"r²SCAN+rVV10": [16.4, 19.8, 20.6], "r²SCAN": [16.5, 20.3, 20.9], "PBEsol": [16.8, 20.7, 21.6], "LDA": [16.1, 19.5, 20.5]}, "mean_optical_permittivity": {"r²SCAN+rVV10": 4.92, "r²SCAN": 4.88, "PBEsol": 5.35, "LDA": 5.35}, "gap_eV": {"r²SCAN+rVV10": 4.19, "r²SCAN": 4.19, "PBEsol": 3.62, "LDA": 3.62, "HSE06": 5.27}, "lattice_constants_A": {"r²SCAN+rVV10": [5.133, 4.91, 5.408], "r²SCAN": [5.149, 4.922, 5.446], "PBEsol": [5.118, 4.901, 5.419], "LDA": [5.075, 4.867, 5.367]}, "what_explains_them_in_r²SCAN+rVV10": {"angles_deg": [97.1, 90.1, 90.0], "volume_per_cation_site_A3": 33.81, "density_g_per_cm3": 6.097, "by_element": {"Ba": {"coordination": 6.0, "bond_A": 2.547, "bader_charge_e": 1.52, "mean_born_charge_e": 2.93, "shift_against_O_pm_per_MV_per_cm": 0.7}, "Zr": {"coordination": 6.5, "bond_A": 2.114, "bader_charge_e": 2.67, "mean_born_charge_e": 5.31, "shift_against_O_pm_per_MV_per_cm": 0.49}, "O": {"coordination": 3.3, "bond_A": 2.113, "bader_charge_e": -1.34, "mean_born_charge_e": -2.66}}, "mean_stress_in_the_plane_GPa": -13.2, "vacancies'_and_guest_anions'_sites": [{"what": "anion vacancy", "bonded_sites": ["Ba", "Zr", "Zr"], "nearest_dopant_A": 2.0}], "effective_polar_frequency_per_cm": 365, "ions'_part_of_the_permittivity_33": {"linear": 12.1, "between fields of ±1 MV/cm": 12.1}}}}, "changes": {"from": "ZrO2 with Ba on 3.12% of the cation sites and compensating vacancies on 1.56% of the O sites, as a (001) film at 0% biaxial strain", "the polar phase's static permittivity normal to the film": {"r²SCAN+rVV10": -0.4, "r²SCAN": -1.0, "PBEsol": -0.4, "LDA": 0.5, "methods_agree_on_the_sign": "no"}, "the polar phase's e33, in C/m²": {"r²SCAN+rVV10": 0.91, "r²SCAN": 0.99, "PBEsol": 0.86, "LDA": 0.73, "methods_agree_on_the_sign": "yes"}, "the polar phase's d33 with its plane clamped, in pm/V": {"r²SCAN+rVV10": 2.76, "r²SCAN": 2.89, "PBEsol": 2.7, "LDA": 2.38, "methods_agree_on_the_sign": "yes"}, "the monoclinic phase's static permittivity normal to the film, with its long axis (when stress-free) along the film's normal and its twofold axis in the film's plane": {"r²SCAN+rVV10": -0.2, "r²SCAN": -0.6, "PBEsol": -0.4, "LDA": -0.1, "methods_agree_on_the_sign": "too close to tell"}}, "r²SCAN+rVV10_structure_of_the_polar_phase": {"cell_A": [[10.265, 0.0, 0.0], [0.0, 9.821, 0.0], [-0.04, -0.013, 10.432]], "fractional_positions": {"Ba": "0.0065 0.0409 0.0059", "Zr": "0.9799 0.9884 0.5053; 0.0127 0.7604 0.7548; 0.0132 0.7593 0.2524; 0.9843 0.4798 0.9992; 0.9814 0.4920 0.5017; 0.0169 0.2602 0.7382; 0.0115 0.2645 0.2694; 0.7659 0.9847 0.7466; 0.7636 0.9864 0.2507; 0.7404 0.7636 0.0015; 0.7323 0.7582 0.5004; 0.7664 0.4866 0.7510; 0.7648 0.4897 0.2475; 0.7264 0.2565 0.0006; 0.7280 0.2569 0.4975; 0.4813 0.9853 0.0005; 0.4809 0.9858 0.5007; 0.5174 0.7582 0.7515; 0.5152 0.7587 0.2502; 0.4893 0.4943 0.9984; 0.4821 0.4896 0.4977; 0.5181 0.2566 0.7463; 0.5128 0.2580 0.2489; 0.2645 0.9827 0.7525; 0.2633 0.9841 0.2548; 0.2306 0.7565 0.0012; 0.2299 0.7583 0.5019; 0.2662 0.4920 0.7463; 0.2623 0.4910 0.2436; 0.2549 0.2634 0.9870; 0.2369 0.2574 0.4951", "O": "0.8683 0.8533 0.8723; 0.8760 0.8443 0.6245; 0.8699 0.8508 0.3793; 0.8724 0.8403 0.1332; 0.9361 0.5789 0.8187; 0.8116 0.5841 0.5669; 0.9338 0.5825 0.3174; 0.8133 0.5774 0.0602; 0.8749 0.3340 0.8757; 0.8765 0.3503 0.6230; 0.8653 0.3522 0.3778; 0.8839 0.3399 0.1263; 0.9419 0.0768 0.7557; 0.8019 0.0764 0.5435; 0.9398 0.0806 0.2987; 0.7866 0.0866 0.0720; 0.6183 0.8962 0.8781; 0.6270 0.8959 0.6256; 0.6169 0.8946 0.3761; 0.6253 0.8970 0.1270; 0.6870 0.6612 0.8126; 0.5611 0.6623 0.5635; 0.6843 0.6598 0.3157; 0.5667 0.6634 0.0665; 0.6210 0.3968 0.8724; 0.6284 0.3966 0.6238; 0.6167 0.3966 0.3733; 0.6301 0.3948 0.1245; 0.6858 0.1592 0.8133; 0.5589 0.1610 0.5657; 0.6820 0.1632 0.3131; 0.5441 0.1675 0.0587; 0.3713 0.8476 0.8770; 0.3779 0.8498 0.6273; 0.3685 0.8477 0.3773; 0.3802 0.8518 0.1257; 0.4362 0.5868 0.8151; 0.3131 0.5854 0.5659; 0.4318 0.5836 0.3105; 0.3138 0.5812 0.0617; 0.3763 0.3553 0.8675; 0.3805 0.3498 0.6211; 0.3662 0.3522 0.3692; 0.3831 0.3558 0.1212; 0.4292 0.0889 0.8201; 0.3089 0.0834 0.5663; 0.4334 0.0847 0.3171; 0.2884 0.0811 0.0640; 0.1271 0.8862 0.8711; 0.1262 0.8966 0.6264; 0.1177 0.8975 0.3803; 0.1369 0.8774 0.1364; 0.1819 0.6553 0.8193; 0.0630 0.6602 0.5714; 0.1844 0.6588 0.3229; 0.0706 0.6408 0.0794; 0.1254 0.3931 0.8744; 0.1312 0.3946 0.6229; 0.1203 0.4024 0.3751; 0.1275 0.3539 0.1186; 0.1782 0.1558 0.8222; 0.0572 0.1735 0.5401; 0.1846 0.1620 0.3098"}}, "notes_on_the_results": {"doubts": ["The methods disagree widely on the polar phase's e33, in C/m²: from -1.08 to -0.43.", "The methods disagree widely on the tetragonal phase's mean static permittivity: from 37.5 to 69.9."]}, "run_times": ["one phase's search with PET-MAD, and its r²SCAN+rVV10 relaxations in our DFT code, 3 runs (95 atoms): 400 to 775 s each on 4 vCPUs (AMD EPYC).", "one phase's search with PET-MAD, and its r²SCAN+rVV10 relaxations in our DFT code, 3 runs (95 atoms): 798 to 1,360 s each on 8 vCPUs (AMD EPYC).", "one phase's r²SCAN+rVV10 relaxations in our DFT code as a clamped film, with starts and steps from PET-MAD, 3 runs (95 atoms): 170 to 295 s each on 8 vCPUs (AMD EPYC, Intel Xeon).", "r²SCAN+rVV10 relaxations and responses to fields and strains, for 3 phases, in our DFT code (95 atoms): 4,491 s on 16 vCPUs (Intel Xeon).", "the phases relaxed again in r²SCAN, in our DFT code, with steps from PET-MAD (95 atoms): 171 s on 8 vCPUs (Intel Xeon).", "r²SCAN relaxations and responses to fields and strains, for 3 phases, in our DFT code (95 atoms): 1,197 s on 16 vCPUs (AMD EPYC).", "the phases relaxed again in PBEsol, in our DFT code, with steps from PET-MAD (95 atoms): 319 s on 8 vCPUs (Intel Xeon).", "PBEsol relaxations and responses to fields and strains, for 3 phases, in our DFT code (95 atoms): 871 s on 16 vCPUs (AMD EPYC).", "the phases relaxed again in LDA, in our DFT code, with steps from PET-MAD (95 atoms): 263 s on 8 vCPUs (Intel Xeon).", "LDA relaxations and responses to fields and strains, for 3 phases, in our DFT code (95 atoms): 1,129 s on 16 vCPUs (Intel Xeon).", "HSE06 single points in our DFT code, with a search for lower electronic states (95 atoms): 1,134 s on 16 vCPUs (Intel Xeon)."]}